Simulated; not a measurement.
{"formula": "GaAl2As3", "space_group": "Cc", "property": "surface energy and band edges", "of": {"face": "(1 1 -1)", "terminations": ["GaAl, with 2 As at 0.43 Å and 2 Al at 1.71 Å beneath it as cut", "2 As, with GaAl at 0.43 Å, 2 As at 1.71 Å and 2 Al at 2.14 Å beneath it as cut"]}, "method": {"name": "r²SCAN on a slab", "program": "dft"}, "notes": ["The cut breaks 5.6 Al–As (2.46 Å) and 5.6 Ga–As (2.46 Å) bonds per nm², for the two new faces together.", "The slab's two sides differ, so its energy and stress are their means, and any pair of numbers is in the order of the terminations.", "The slab is bare and stoichiometric. A learned potential (PET-OMat) chose its cut.", "The remaining notes are on the crystal's structure and ground state.", "The gap in r²SCAN is typically 20 to 30% too narrow, by our tests."], "caution": "Some of these results are doubtful; see the notes after them.", "values": {"mean_surface_energy_J_per_m2": null, "ionisation_energy_eV": null, "electron_affinity_eV": null}, "structure": {"cell": {"a": 6.948, "b": 12.043, "c": 6.948, "beta": 109.41}, "sites": [["Ga", "4a", 0, 0.0831, 0], ["Al", "4a", 0.0001, 0.2499, 0.4999], ["Al", "4a", 0.4993, 0.0834, 0.4999], ["As", "4a", 0.3745, 0.4166, 0.1248], ["As", "4a", 0.3749, 0.2501, 0.6251], ["As", "4a", 0.3752, 0.0834, 0.125]], "relaxed_in": "r²SCAN", "starting_structure": "a calculated one from the Alexandria database", "slab": {"atoms": 36, "thickness_A": 15.4, "surface_cell": {"a": 6.95, "b": 8.03, "gamma": 73.2}}}, "ground_state": {"method": "r²SCAN", "program": "dft", "energy_above_hull_meV_per_atom": 3, "magnetic_order": "none"}, "notes_on_the_results": {"notes": ["As cut, the slab has an electric field inside, from a polar cut or from charge that passes between its sides, and it wasn't relaxed. Another termination of this face needn't have one. Such a field tilts a slab's levels, and makes its energy depend on its thickness. So its figures are unreliable, and none is given as a value."], "on_the_method": {"known_error": "None applies, since it gives no value."}}, "run_times": {"this_property": ["The learned potential PET-OMat, first guess at the structure, which DFT may not use (12 atoms): 6 s on 4 vCPUs (AMD EPYC).", "The learned potential PET-OMat, screening and relaxations of candidate slabs, 5 runs (at most 128 atoms): from 27 s (1 face) to 4.4 min (15 faces) on 16 vCPUs, summing to 8.4 min.", "r²SCAN relaxation in a fixed cell, 4 runs (cell with vacuum): from 16 s (24 atoms, 9 k-points, 4 steps) to 91 s (108 atoms, 3 k-points, 4 steps) on 16 vCPUs (AMD EPYC), summing to 3.3 min.", "r²SCAN single point, 10 runs: from 11 s (12 atoms, 36 k-points) to 1.9 min (36 atoms, 9 k-points, cell with vacuum) on 4 vCPUs (AMD EPYC), summing to 5.8 min.", "r²SCAN single point, 19 runs: from 17 s (72 atoms, 2 k-points, cell with vacuum) to 3.7 min (72 atoms, 40 k-points, cell with vacuum) on 16 vCPUs (AMD EPYC), summing to 24 min.", "r²SCAN single point with band energies, 2 runs (cell with vacuum): 46 s (36 atoms, 9 k-points, bands at 20 k-points) and 4.6 min (108 atoms, 6 k-points, bands at 11 k-points) on 16 vCPUs (AMD EPYC).", "r²SCAN single point with band energies, 2 runs (12 atoms, bands at 1 k-point): 10 s (3×3×3 k-mesh) and 13 s (36 k-points) on 4 vCPUs (AMD EPYC).", "HSE06 single point with band energies (12 atoms, 36 k-points, bands at 1 k-point): 42 s on 16 vCPUs (Intel Xeon).", "HSE06 single point, 2 runs (cell with vacuum): 2.5 min (24 atoms, 4 k-points) and 31 min (72 atoms, 2 k-points) on 16 vCPUs (AMD EPYC).", "Together these used 20 vCPU-hours.", "These runs were for 8 cuts of its faces together."]}}